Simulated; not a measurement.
{"film": "amorphous In–Ga–Zn oxide (In:Ga:Zn = 2:1:2)", "defect": "one added H", "series": "Added H atoms in amorphous In–Ga–Zn oxide (In:Ga:Zn = 2:1:2), from site to site", "method": "Plane-wave PAW DFT in our DFT code, at the one k-point (¼, ¼, ¼) and at the film's own fixed lattice. r²SCAN found the structures, with the middle of a smooth cutoff at 330 eV in the searches and then at 540 eV. HSE06, DD-PBE0 and HISS are single points at those structures, at 510 eV. DD-PBE0 has 1/ε∞ = 0.265 of exact exchange, by the film's calculated ε∞, and HISS is a double range-separated hybrid. An even number of electrons was relaxed without spin, and then tested for a lower magnetic state in r²SCAN, but in the hybrids only at saddles with a narrow gap. \"HSE06, relaxed\" is no single point, but has each structure converged again in HSE06. At each charge DFT relaxed starting structures about the site, and for a full shell that stayed there a learned potential proposed more. The lowest form at the site was taken, which needn't be the lowest in the cell. Where hops were searched, it then settled, step by step, into any lower minimum that it reaches with its electrons kept, either over less than 0.2 eV or, if that minimum is no hop away, by a way no higher than its lowest hop. Values are for the settled form unless they say otherwise. H was searched throughout one sphere, of radius 3.5 Å about an O, so its forms lie at different places. At +1 it's a hydroxyl. At −1 it was searched as H⁻ on metal, and separately as a hydroxyl beside two electrons that metals trap within 4.2 Å of the H, and a level takes the lower of those in each method unless it says otherwise. That second search mostly began by drawing two metals together as the O between them made way. It had no learned potential, hops or settling, so how fast its form arises is unknown, and charge 0 wasn't started from it. A hop moves an O or H by over 1.5 Å to another site, or changes what an H is bonded to. It keeps any trapped electrons at every minimum and saddle on its way, and in r²SCAN has a barrier back of at least 0.15 eV. Its barrier is r²SCAN's highest saddle over the start, with no zero-point energy or correction for images. Where it has several, those within 0.1 eV of that one were tested too, and some lower ones, as where its prefactor is large. Its rate adds the waiting time over any of them that lengthens the wait by a quarter or more in some method. An untested one may still be the slowest. A rate is along that one way, and counts no time in any minimum but the start. A hop's end may fall further. A single hop may be undone, so these aren't the activation energies of diffusion. Climbing-image nudged elastic bands (NEBs) ran towards the likeliest neighbouring minima. A saddle was sought at each hump, and any that converged was relaxed down both sides, until saddles, or NEBs with no hump, joined the two ends, or a few rounds had run. The lowest hops found are given, with each sort of end in turn. Rates are from harmonic transition-state theory with quantum modes and no thermal expansion, times Skodje and Truhlar's tunnelling factor for a parabolic barrier. A prefactor is one saddle's rate divided by exp(−barrier/kT), so it includes the zero-point energy, which the barrier leaves out. Every method's rate has r²SCAN's prefactor, in which any other mode within 15 cm⁻¹ of zero counts as 15. The modes are the whole cell's, at the lower cutoff. Structures and charges are r²SCAN's. In, Ga and Zn count as bonded to O within 2.65, 2.35 and 2.5 Å, and to H within 2.45, 2.2 and 2.25. A bond to O is broken or made if it passes that by 0.15 Å on both sides. Coordinates are in Å from the O, the vacant site, the H or the middle of two H.", "film's_making": "The film is modelled by 7 cubic, periodic and stoichiometric cells of 161 atoms, with no surface and no hydrogen of their own. A learned potential cooled each from a melt, at 10 K/ps from 1,900 to 700 K, at no pressure. 1 more of this film's cells was dropped for beginning to crystallise. r²SCAN relaxed the cells to zero pressure, though a cube keeps a shear stress of about 1 GPa, and aged them: it put a vacancy (neutral, and +2) or a proton at each O, or a hydride beside each metal atom, relaxed, undid that and relaxed again, and kept any form that was over 0.04 eV lower with no O–O or metal–metal bond. A wider search can still find lower ones. A sputtered or ALD film isn't made so, and its structure may differ.", "known_errors": "At 34 sites r²SCAN's search was repeated with twice the effort and another seed. Of their 50 lowest barriers, 37 stayed within 0.05 eV. The rest moved by a median of 24%, and three several-fold, mostly as the defect began in another form. At the full cutoff and with opposite finite differences, 12 hops' r²SCAN prefactors moved by 0.08 of a decade (root mean square; 20%), but the harmonic approximation itself wasn't tested. Converged again in cells eight times as large, in r²SCAN at the lower cutoff, 61 barriers moved by 0.10 eV (root mean square; 12% of their mean), and most where the defect rearranges the film widely. Nine more had saddles whose filled level lay over r²SCAN's conduction edge or within 0.3 eV of it, and at least four of those ionised. Even with their electrons kept at the defect, the nine fell by 25% on average (17% in HSE06 at those structures), and two by over 75%. At the same structures, 31 r²SCAN barriers differed in VASP by 0.05 eV (root mean square; 6%). Against the RPA at the same structures, 36 barriers of defects with H were on average 12% lower in r²SCAN, and 7 to 8% in HSE06 and DD-PBE0, while HISS's scattered by 12%. For 24 of bare vacancies, the root mean square difference was 5% in HSE06 and DD-PBE0, 10% in r²SCAN and 14% in HISS. ", "lab_check": "We found no measurement of single hops in a film, or of H⁻'s, so only H⁺'s long-range diffusion was tested. For H⁺ in crystalline In₂O₃, HSE06's diffusivity at 450 °C was 6 times the measured one, within our bar of 30 times, but its activation energy was 44% (0.21 eV) too high, which misses our bar of 25%. In amorphous InGaZnO₄, HSE06's diffusivity (a geometric mean of eight cells) was off from four measured ones by a factor of 12 (from the logarithms' root mean square), within the bar of 30, being about 12 times too low at 100 °C and 19 times too high at 400. Its activation energy was 54% (0.44 eV) over the slope through those four, which misses the bar of 25%, and the other methods' were 46 to 68% over. The search was widened after the first comparison, in which HSE06 had a factor of 14 and 61%. The four are from one study, by way of a later paper's figure, of films rich in H whose ratio we took to be 1:1:1, and don't lie on one line: deuterium's slope up to 200 °C is 0.89 eV, and H's from 300 °C is 1.29. In crystalline ZnO, where we set no bar as measured slopes disagree, HSE06's diffusivity at 300 °C was about 85 times two measured ones, which traps may lower. Models of films' anneals and transistors' drift that were built on like calculations have missed their tests against measurements.", "cell": {"atoms": "In28 Ga14 Zn28 O91", "side_Å": 12.72, "film's_density_g/cm³": 6.03}, "site": "cell 4, site 146, an O that was chosen at random, apart from its cell's others", "charges": [{"charge": "+1", "start": {"hydrogen_is": "a hydroxyl", "hydrogen": [{"nearest_O_Å": 0.976, "next_O_Å": 2.31, "between_those_O_Å": 3.16, "nearest_O's_metals": "Zn at 2.03 Å (5 O), Zn at 2.10 Å (4 O), In at 2.23 Å (5 O)", "Bader_charge_e": 0.6}]}, "search": "19 relaxations at neighbouring places, 31 NEBs and 32 saddles", "hops": [{"hop": "the proton moves to another O", "saddles_on_the_way": 1, "H_moves_Å": [1.48], "film's_change": {"furthest_move": "In by 0.24 Å"}, "saddle": {"its_unstable_mode_moves_most": "H", "hydrogen": [{"nearest_O_Å": 1.27, "next_O_Å": 1.28, "between_those_O_Å": 2.54, "nearest_O's_metals": "Zn at 1.95 Å (4 O), Zn at 2.09 Å (4 O), In at 2.21 Å (6 O)", "Bader_charge_e": 0.61}], "atoms_within_3.5_Å_of_the_moving_H_xyz": "H 0.00 0.00 0.00; O -0.37 1.18 -0.29; O 0.15 -1.22 0.35; Zn -1.81 -1.58 -0.09; Zn -1.79 1.26 1.05; O -1.94 -0.81 -1.88; O 2.59 1.17 0.42; O -2.45 -0.52 1.52; Zn 1.15 -2.63 -0.69; In 1.19 2.71 0.04; In -0.13 -0.75 -2.93; Zn -1.28 2.02 -1.97; O 1.77 0.08 -2.62; Zn 2.96 0.02 -1.13; In 0.74 -2.12 2.31", "imaginary_wavenumber_cm⁻¹": 1328}, "end": {"hydrogen_is": "a hydroxyl", "hydrogen": [{"nearest_O_Å": 0.975, "next_O_Å": 2.33, "between_those_O_Å": 3.21, "nearest_O's_metals": "Zn at 1.99 Å (4 O), Zn at 2.05 Å (4 O), In at 2.28 Å (6 O)", "Bader_charge_e": 0.59}]}, "end_over_the_start_eV": {"r²SCAN": 0.01, "HSE06": 0.0, "DD-PBE0": 0.0, "HISS": 0.0, "HSE06, relaxed": 0.01}, "barrier_eV": {"r²SCAN": 0.53, "HSE06": 0.59, "DD-PBE0": 0.61, "HISS": 0.74, "HSE06, relaxed": 0.6}, "barrier's_range_across_methods": {"eV": 0.21, "percent_of_their_mean": 34}, "zero-point_change_eV": -0.17, "rates": {"100 °C": {"prefactor_THz": 9700.0, "log10_of_the_rate_per_second": {"r²SCAN": 8.8, "HSE06": 8.0, "DD-PBE0": 7.7, "HISS": 6.0, "HSE06, relaxed": 7.9}, "range_in_decades": 2.8, "H's_rate_over_D's": 8.7}, "250 °C": {"prefactor_THz": 1300.0, "log10_of_the_rate_per_second": {"r²SCAN": 10.0, "HSE06": 9.4, "DD-PBE0": 9.2, "HISS": 8.0, "HSE06, relaxed": 9.3}, "range_in_decades": 2.0, "H's_rate_over_D's": 3.9}, "400 °C": {"prefactor_THz": 540.0, "log10_of_the_rate_per_second": {"r²SCAN": 10.8, "HSE06": 10.3, "DD-PBE0": 10.1, "HISS": 9.2, "HSE06, relaxed": 10.2}, "range_in_decades": 1.6, "H's_rate_over_D's": 2.8}}}, {"hop": "the proton moves to another O", "saddles_on_the_way": 1, "H_moves_Å": [1.13], "film's_change": {"furthest_move": "O by 0.67 Å", "move_over_0.5_Å": "1 O", "bonds_broken": "1 In–O and 1 Zn–O", "bonds_made": "1 In–O"}, "saddle": {"its_unstable_mode_moves_most": "H", "hydrogen": [{"nearest_O_Å": 1.252, "next_O_Å": 1.26, "between_those_O_Å": 2.5, "nearest_O's_metals": "Zn at 1.95 Å (4 O), Zn at 2.03 Å (4 O), In at 2.19 Å (6 O)", "Bader_charge_e": 0.62}], "atoms_within_3.5_Å_of_the_moving_H_xyz": "H 0.00 0.00 0.00; O 0.84 0.93 0.01; O -0.69 -1.05 0.06; Zn 1.92 0.25 -1.57; Zn 1.54 0.79 1.82; Zn 0.17 -2.41 -1.11; O -1.70 1.91 -0.90; In -0.24 -1.94 1.99; O 1.78 -1.13 1.93; O 2.04 -1.65 -1.29; In 0.05 2.92 -0.43; Zn -2.67 -1.22 -0.44; O 0.74 0.34 -3.07; Zn -2.77 1.58 0.59", "imaginary_wavenumber_cm⁻¹": 1138}, "end": {"hydrogen_is": "a hydroxyl", "hydrogen": [{"nearest_O_Å": 0.994, "next_O_Å": 1.94, "between_those_O_Å": 2.89, "nearest_O's_metals": "Zn at 1.99 Å (4 O), Zn at 2.11 Å (4 O), In at 2.24 Å (6 O)", "Bader_charge_e": 0.62}]}, "end_over_the_start_eV": {"r²SCAN": 0.47, "HSE06": 0.48, "DD-PBE0": 0.49, "HISS": 0.47, "HSE06, relaxed": 0.48}, "barrier_eV": {"r²SCAN": 0.71, "HSE06": 0.74, "DD-PBE0": 0.75, "HISS": 0.8, "HSE06, relaxed": 0.73}, "barrier's_range_across_methods": {"eV": 0.1, "percent_of_their_mean": 13}, "zero-point_change_eV": -0.13, "rates": {"100 °C": {"prefactor_THz": 510.0, "log10_of_the_rate_per_second": {"r²SCAN": 5.1, "HSE06": 4.8, "DD-PBE0": 4.6, "HISS": 3.8, "HSE06, relaxed": 4.8}, "range_in_decades": 1.3, "H's_rate_over_D's": 5.2}, "250 °C": {"prefactor_THz": 120.0, "log10_of_the_rate_per_second": {"r²SCAN": 7.3, "HSE06": 7.0, "DD-PBE0": 6.9, "HISS": 6.3, "HSE06, relaxed": 7.0}, "range_in_decades": 0.9, "H's_rate_over_D's": 3.3}, "400 °C": {"prefactor_THz": 61.0, "log10_of_the_rate_per_second": {"r²SCAN": 8.5, "HSE06": 8.3, "DD-PBE0": 8.2, "HISS": 7.8, "HSE06, relaxed": 8.3}, "range_in_decades": 0.7, "H's_rate_over_D's": 2.5}}}, {"hop": "the proton moves to another O", "saddles_on_the_way": 2, "H_moves_Å": [3.46], "film's_change": {"furthest_move": "Zn by 0.67 Å", "move_over_0.5_Å": "2 Zn", "bonds_broken": "1 Zn–O", "bonds_made": "1 In–O and 1 Zn–O"}, "saddle": {"its_unstable_mode_moves_most": "H", "hydrogen": [{"nearest_O_Å": 1.208, "next_O_Å": 1.26, "between_those_O_Å": 2.47, "nearest_O's_metals": "Zn at 1.93 Å (4 O), Zn at 2.00 Å (4 O), In at 2.18 Å (6 O)", "Bader_charge_e": 0.6}], "atoms_within_3.5_Å_of_the_moving_H_xyz": "H 0.00 0.00 0.00; O 0.10 1.13 0.41; O -0.13 -1.16 -0.49; Zn 1.41 1.28 -1.01; Zn -1.53 -1.21 1.09; Zn -1.81 1.65 0.11; O 2.30 -0.58 1.21; O 0.48 0.59 -2.57; O -0.19 -0.94 2.50; In 1.81 -1.96 -0.44; O -2.74 -0.04 0.19; In 0.85 0.94 2.44; In -0.92 -1.09 -2.48; O -2.05 2.23 -1.72", "imaginary_wavenumber_cm⁻¹": 880}, "end": {"hydrogen_is": "a hydroxyl", "hydrogen": [{"nearest_O_Å": 0.973, "next_O_Å": 2.36, "between_those_O_Å": 3.33, "nearest_O's_metals": "In at 2.12 Å (5 O), In at 2.17 Å (5 O), Zn at 2.42 Å (4 O)", "Bader_charge_e": 0.55}]}, "end_over_the_start_eV": {"r²SCAN": 0.8, "HSE06": 0.88, "DD-PBE0": 0.89, "HISS": 0.9}, "barrier_eV": {"r²SCAN": 1.08, "HSE06": 1.18, "DD-PBE0": 1.2, "HISS": 1.28, "HSE06, relaxed": 1.18}, "barrier's_range_across_methods": {"eV": 0.2, "percent_of_their_mean": 17}, "zero-point_change_eV": -0.12, "rates": {"100 °C": {"prefactor_THz": 29.0, "log10_of_the_rate_per_second": {"r²SCAN": -1.1, "HSE06": -2.5, "DD-PBE0": -2.7, "HISS": -3.8, "HSE06, relaxed": -2.5}, "range_in_decades": 2.7, "H's_rate_over_D's": 4.3}, "250 °C": {"prefactor_THz": 8.0, "log10_of_the_rate_per_second": {"r²SCAN": 2.5, "HSE06": 1.5, "DD-PBE0": 1.4, "HISS": 0.6, "HSE06, relaxed": 1.5}, "range_in_decades": 1.9, "H's_rate_over_D's": 2.9}, "400 °C": {"prefactor_THz": 4.2, "log10_of_the_rate_per_second": {"r²SCAN": 4.5, "HSE06": 3.8, "DD-PBE0": 3.6, "HISS": 3.1, "HSE06, relaxed": 3.8}, "range_in_decades": 1.5, "H's_rate_over_D's": 2.3}}, "notes": ["At the end, relaxing in HSE06 led to another structure, with a move of 0.8 Å, so that has no value."]}]}, {"charge": "−1", "start": {"hydrogen_is": "H on metal", "hydrogen": [{"nearest_O_Å": 2.408, "its_metals": "Zn at 1.59 Å (3 O), Zn at 1.75 Å (4 O)", "Bader_charge_e": -0.41}]}, "search": "22 relaxations at neighbouring places, 13 NEBs and 16 saddles", "ionising": "It can give electrons to the conduction band, as it becomes a hydroxyl. In r²SCAN the lowest such way found has its top 0.98 eV over the start. That is only an upper bound, and has no rate, since the band lies well over its true edge at this k-point.", "hops": [{"hop": "H moves among the metals", "saddles_on_the_way": 1, "H_moves_Å": [2.15], "film's_change": {"furthest_move": "O by 1.22 Å", "move_over_0.5_Å": "2 O", "bonds_broken": "1 In–O and 2 Zn–O", "bonds_made": "1 In–O and 1 Zn–O"}, "saddle": {"its_unstable_mode_moves_most": "H", "hydrogen": [{"nearest_O_Å": 2.326, "its_metals": "Ga at 1.79 Å (4 O), Zn at 2.01 Å (4 O)", "Bader_charge_e": -0.47}], "atoms_within_3.5_Å_of_the_moving_H_xyz": "H 0.00 0.00 0.00; Ga 1.46 0.94 0.45; Zn -0.06 -0.10 -2.01; O 2.06 0.02 -1.09; O -1.42 1.27 -1.43; O -2.12 -0.68 1.04; Ga -2.27 0.92 0.15; Zn -0.69 -0.68 2.30; O 1.15 0.18 2.21; O 0.73 2.66 0.14; Zn 2.03 -1.80 -0.56; O 0.49 -2.96 -0.20; Zn 0.29 2.80 -1.83; O -2.09 2.22 1.45", "imaginary_wavenumber_cm⁻¹": 197}, "end": {"hydrogen_is": "H on metal", "hydrogen": [{"nearest_O_Å": 2.308, "its_metals": "Ga at 1.72 Å (4 O), Ga at 1.97 Å (4 O), Zn at 2.05 Å (4 O)", "Bader_charge_e": -0.5}]}, "end_over_the_start_eV": {"r²SCAN": 0.57, "HSE06": 0.5, "DD-PBE0": 0.5, "HISS": 0.53, "HSE06, relaxed": 0.49}, "barrier_eV": {"r²SCAN": 0.79, "HSE06": 0.77, "DD-PBE0": 0.78, "HISS": 0.89, "HSE06, relaxed": 0.76}, "barrier's_range_across_methods": {"eV": 0.12, "percent_of_their_mean": 15}, "zero-point_change_eV": -0.05, "rates": {"100 °C": {"prefactor_THz": 18.0, "log10_of_the_rate_per_second": {"r²SCAN": 2.5, "HSE06": 2.9, "DD-PBE0": 2.7, "HISS": 1.3, "HSE06, relaxed": 2.9}, "range_in_decades": 1.7, "H's_rate_over_D's": 1.3}, "250 °C": {"prefactor_THz": 13.0, "log10_of_the_rate_per_second": {"r²SCAN": 5.5, "HSE06": 5.7, "DD-PBE0": 5.6, "HISS": 4.6, "HSE06, relaxed": 5.7}, "range_in_decades": 1.2, "H's_rate_over_D's": 1.2}, "400 °C": {"prefactor_THz": 11.0, "log10_of_the_rate_per_second": {"r²SCAN": 7.1, "HSE06": 7.3, "DD-PBE0": 7.2, "HISS": 6.4, "HSE06, relaxed": 7.3}, "range_in_decades": 0.9, "H's_rate_over_D's": 1.2}}}, {"hop": "H moves among the metals", "saddles_on_the_way": 1, "H_moves_Å": [2.69], "film's_change": {"furthest_move": "O by 2.09 Å", "move_over_0.5_Å": "2 O", "bonds_broken": "1 In–O and 2 Zn–O", "bonds_made": "1 In–O and 1 Zn–O"}, "saddle": {"its_unstable_mode_moves_most": "H", "hydrogen": [{"nearest_O_Å": 2.397, "its_metals": "Zn at 1.73 Å (4 O), Zn at 1.92 Å (3 O), Zn at 1.95 Å (4 O)", "Bader_charge_e": -0.46}], "atoms_within_3.5_Å_of_the_moving_H_xyz": "H 0.00 0.00 0.00; Zn 0.08 -0.77 1.55; Zn 0.93 1.41 -0.92; Zn -1.82 0.71 0.12; O -1.13 0.74 1.98; O 0.58 -2.36 0.23; O -0.84 2.16 -0.89; O 1.90 -0.05 -1.62; In 0.99 -1.95 -1.82; O -2.81 -0.47 -1.17; Zn 3.13 -0.33 -0.29; O -0.38 -0.92 -3.01; O -1.28 -2.16 2.01; O 1.37 -0.90 3.01; Ga -1.15 -3.25 0.42", "imaginary_wavenumber_cm⁻¹": 108}, "end": {"hydrogen_is": "H on metal", "hydrogen": [{"nearest_O_Å": 2.489, "its_metals": "Zn at 1.74 Å (3 O), Zn at 1.81 Å (4 O)", "Bader_charge_e": -0.47}]}, "end_over_the_start_eV": {"r²SCAN": 0.5, "HSE06": 0.52, "DD-PBE0": 0.52, "HISS": 0.58, "HSE06, relaxed": 0.51}, "barrier_eV": {"r²SCAN": 0.94, "HSE06": 0.95, "DD-PBE0": 0.96, "HISS": 1.02, "HSE06, relaxed": 0.95}, "barrier's_range_across_methods": {"eV": 0.08, "percent_of_their_mean": 8}, "zero-point_change_eV": -0.03, "rates": {"100 °C": {"prefactor_THz": 3.9, "log10_of_the_rate_per_second": {"HSE06": -0.2, "DD-PBE0": -0.3, "HISS": -1.1, "HSE06, relaxed": -0.2}, "range_in_decades": 0.9, "H's_rate_over_D's": 1.3}, "250 °C": {"prefactor_THz": 3.2, "log10_of_the_rate_per_second": {"HSE06": 3.4, "DD-PBE0": 3.3, "HISS": 2.7, "HSE06, relaxed": 3.4}, "range_in_decades": 0.7, "H's_rate_over_D's": 1.2}, "400 °C": {"prefactor_THz": 2.9, "log10_of_the_rate_per_second": {"HSE06": 5.4, "DD-PBE0": 5.3, "HISS": 4.9, "HSE06, relaxed": 5.4}, "range_in_decades": 0.5, "H's_rate_over_D's": 1.2}}, "notes": ["At the saddle, in r²SCAN, the highest filled level lies over the conduction edge or within 0.3 eV of it, so in a larger cell the band may take its electrons."]}]}], "note_on_the_runs": "A run of rough relaxations has up to four, with the time of all and the steps of the longest.", "run_times": ["rough r²SCAN relaxations of a search, in our DFT code, 11 runs (162 atoms): 103 to 446 s each on 8 vCPUs (AMD EPYC).", "rough r²SCAN bands, with their saddles and descents, in our DFT code, 44 runs (162 atoms): 151 to 1,655 s each on 8 vCPUs (AMD EPYC, Intel Xeon).", "r²SCAN saddle search and single point, in our DFT code, 6 runs (162 atoms): 265 to 324 s each on 8 vCPUs (AMD EPYC, Intel Xeon).", "single points in HSE06, DD-PBE0, HISS, with the search for lower states, in our DFT code, 10 runs (162 atoms): 36 to 127 s each on one H200.", "HSE06 saddle search and single point, in our DFT code, 5 runs (162 atoms): 31 to 40 s each on one H200.", "r²SCAN relaxation and single point, in our DFT code, 5 runs (162 atoms): 214 to 249 s each on 8 vCPUs (AMD EPYC).", "HSE06 relaxation and single point, in our DFT code, 5 runs (162 atoms): 21 to 30 s each on one H200.", "the whole cell's rough r²SCAN force constants, by finite differences, in our DFT code, 7 runs (162 atoms): 165 to 216 s each on one H200."]}